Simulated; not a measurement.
{"formula": "Sr2AlGeP", "space_group": "P2_1/m", "property": "point defect", "of": {"defect": "interstitial H"}, "method": {"name": "HSE06 supercell at one k-point, with the atoms held where r²SCAN+rVV10 left them after a search in PBEsol, and corrected for its size", "program": "VASP 6.6.1, with our DFT code for the band gap and the permittivities, and pydefect 0.10.1 for the correction", "known_error": "Hydrogen's levels were 0.09 eV from measured ones on average in eight semiconductors."}, "notes": ["Charges from +1 to −1 were calculated, in a supercell of 50 atoms whose images lie 10.9 Å apart. There, at one mean-value k-point, away from Γ, VASP relaxed eleven defect structures with PBEsol, and then, with r²SCAN+rVV10, the best at each charge that the defect held. A relaxation stops, often at its first step in the second functional, once it is predicted to gain under 4 meV more in the first or 8 meV in the second, and that gain is counted. One that runs out of steps may have up to 50 meV left. The size correction (after Kumagai and Oba) uses a static permittivity of 17 to 22 by axis.", "Only its likeliest places were calculated, so a lower one may have been missed. Only the nearest neighbours are listed, so longer bonds may be left out."], "caution": "The crystal's structure or ground state is in some doubt; see the notes after the results.", "structure": {"cell": {"a": 7.521, "b": 4.246, "c": 9.296, "beta": 107.16}, "sites": [["Sr", "2e", 0.176, 0.25, 0.4004], ["Sr", "2e", 0.2295, 0.25, 0.9625], ["Al", "2e", 0.5078, 0.25, 0.7311], ["Ge", "2e", 0.6812, 0.25, 0.3031], ["P", "2e", 0.8235, 0.25, 0.8238]], "relaxed_in": "r²SCAN+rVV10", "starting_structure": "a calculated one from the Alexandria database"}, "values": {"host_band_gap_eV": 0.68, "stable_charges": [1, -1], "transition_levels": [{"charges": "+1/-1", "above_valence_band_eV": 0.33, "below_conduction_band_eV": 0.36}]}, "ground_state": {"method": "r²SCAN+rVV10", "program": "our DFT code", "energy_above_hull_meV_per_atom": 47, "magnetic_order": "none"}, "notes_on_the_results": {"notes": ["VASP then ran HSE06 on two of the defect's structures and on the perfect cell, with the atoms held. Those are the states that were stable in r²SCAN or might become so, and the hybrid hasn't tested any other charge. The valence-band top is the perfect cell's highest level, moved by r²SCAN's step from its k-point to the true top, and the gap of 0.7 eV is HSE06's by our DFT code.", "As the Fermi level rises through the gap, the defect's charge goes from +1 to −1. (+1/−1) lies 0.33 eV above the valence-band top and 0.36 eV below the conduction-band bottom. It takes more than one electron at once (negative U), and there the charge 0 lies 0.32 eV higher by a hydrogen-like estimate.", "Counting from the valence-band top, the study from r²SCAN+rVV10's energies, in the same gap, has (+1/−1) at 0.26 eV.", "At a charge of +1, it has 1 Ge at 1.62 Å. At a charge of −1, it has 1 Al at 1.70 Å and 2 Sr at 2.33 to 2.57 Å.", "The remaining notes are on the crystal's structure and ground state.", "In r²SCAN+rVV10, a gap as narrow as this crystal's is often half the real one, or less."]}, "run_times": {"this_property": ["Our DFT code, r²SCAN single point, 2 runs (10 atoms): 9 s (36 k-points) and 24 s (144 k-points) on 4 vCPUs (AMD EPYC).", "Our DFT code, r²SCAN single point with band energies (10 atoms, 84 k-points, bands at 142 k-points): 16 s on 16 vCPUs (AMD EPYC).", "Our DFT code, r²SCAN single point with band energies, 3 runs (10 atoms, 84 k-points): from 18 s to 19 s (both of those: bands at 30 k-points) on 4 vCPUs (AMD EPYC), summing to 55 s.", "Our DFT code, HSE06 single point with band energies (10 atoms, 48 k-points, bands at 4 k-points): 1.9 min on 16 vCPUs (Intel Xeon).", "Our DFT code, r²SCAN single point with band energies (10 atoms, 72 k-points, bands at 4 k-points): 12 s on 4 vCPUs (Intel Xeon).", "Our DFT code, r²SCAN DFPT Γ-point phonons, permittivity and Born charges with their ground state (10 atoms, 84 k-points, 360-point k-mesh for the density and further k-points of its own for the field's response): 4.4 min on 16 vCPUs (Intel Xeon).", "pydefect, finite-size charge corrections, 13 runs: 2 to 3 s each on 4 vCPUs (AMD EPYC), summing to 35 s.", "Its runs, timed or not, include those on the perfect crystal, and the semilocal search for the defect's structures."]}}